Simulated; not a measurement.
{"step": "Co(iPr-dad)2* → Co(CH3CH(CH3)NCHCNCH(CH3)CH3)(iPr-dad)* + H*", "covered_by": "I*, 6 in the cell, or 3.8 a nm²", "abbreviations": {"iPr-dad": "1,4-diisopropyl-1,4-diazabutadiene, C8H16N2"}, "face": "CoSi(100)", "about": "Part of a network of reactions for the thermal atomic layer deposition of CoSi on itself. The slab was cut from the crystal at rev-vdW-DF2's lattice (a = 4.419 Å), and is 7.5 Å thick, with its lowest 50% of atoms held and Co and Si outermost. In rev-vdW-DF2 it had the lowest surface energy, by only 1 to 3%, of 29 endings of 6 low-index faces that aren't polar, each in its smallest cell, at chemical potentials midway between those of the film's equilibria with its two neighbouring solids. In rev-vdW-DF2's tests of this slab with Cl, CO and an adatom, a finer k-mesh than the energies' moved an energy of adsorption by up to 0.008 eV (0.5%), a wider cell (where the site was the same) by 0.005 eV (0.3%), and more held layers by 0.01 eV (0.7%), where the percentages are of those energies' mean size. The clean slab has no moment in rev-vdW-DF2, but r²SCAN+rVV10 has a magnetic state that is 20 meV an atom lower, which isn't used.", "method": "Plane-wave PAW DFT in our DFT code. rev-vdW-DF2 made the structures and vibrations, from starts that learned potentials proposed, and r²SCAN+rVV10, optB88-vdW and RPBE are single points on those structures. optB88-vdW is close kin to rev-vdW-DF2, so their agreement shows little. RPBE has no dispersion, so it binds large fragments too weakly, to the slab and to each other. A star marks what is adsorbed. Energies are electronic, with no zero-point energy unless they say so. PET-MAD ran with D3 dispersion. The slab is Co64Si64, with its lowest 64 atoms held, in a cell of 1.56 nm² by 30 Å, with a dipole correction. Its k-mesh is 2×2 shifted for structures and 2×2 shifted for energies, which are extrapolated from a Gaussian smearing of 0.2 eV. Each energy had a search for lower electronic states. rev-vdW-DF2's also tested for a magnet, and the other methods have spin only where it found one. In a bond or a structure the slab's atoms are marked (s) and the layer's (l), and z is from the slab's highest atom under the layer alone. Atoms count as bonded within 1.22 times the sum of their covalent radii plus 0.1 Å, and hollows of different stacking aren't told apart. Wavenumbers are with the slab held still, so by the reduced mass the stretch of a bond to one of its atoms is too low, by up to about half where that atom is much the lighter. The layer is held still too, so the stretch of a heavy atom's bond to one of its light atoms can be several times too low. The layer's copies are spectators, and whatever the equation names is added to them. Every structure has that same count, which stay whole on the slab but are arranged anew, and its energy is taken against the layer alone, as its own search arranged it, which needn't be the lowest way. What is added can squeeze the spectators into the rest of a small cell, which can cost more than on a wide face at this coverage. Only a metal atom that is added, bare or in a complex, may bond to spectators, and not if one of its ligands is their like. Any other bond to one counts as another species, and so as another step. Whether such a layer would form, or last at a process's temperature, isn't tested here. Each reactant and product is at its lowest found, in a cell of its own with the whole layer. But Co(iPr-dad)2* was sought by landing the free molecule, so a lower form may lie behind a barrier. A path may pass through such a form, and the values still count from the given one.", "the_layer_alone_in_rev-vdW-DF2": {"copies_by_their_bonds": {"I to 1 Co and 1 Si": 6}}, "search": "The learned potential PET-MAD began 18 scans and 40 guesses with the bonds half made, tried tops in 64 further arrangements of the spectators, and refined the lowest. DFT tried 2 of its lowest paths, and a lower one may exist. Moves between sites, of the spectators too, are taken to be faster than the step.", "known_errors": ["Against 15 barriers of small molecules on Ru, Rh, Ir and NiAl, derived from measurements (three are those of functionals that match molecular beams, one of them RPBE), the mean absolute error was 0.41 eV (46% of the mean size) in rev-vdW-DF2, 0.50 (55%) in r²SCAN+rVV10, 0.35 (39%) in optB88-vdW and 0.16 (18%) in RPBE. On average rev-vdW-DF2 put the 7 from the gas 0.56 eV (77%) too low, the 5 splittings on the surface 0.29 eV (31%) too low and the 3 recombinations 0.28 eV (22%) too high. In rev-vdW-DF2, 29 differences between them of over 0.2 eV (0.87 on average) were 58% off, and 86% had the right sign. So rev-vdW-DF2 missed our pass mark (0.2 eV and 25%, with differences under 50% off and 85% right in sign). RPBE met it. Trends between faces are barely tested. No measured case had a halogen, a precursor or a large ligand, or was on Mo or a silicide.", "In all 26 whole reactions that were checked against tabulated enthalpies (of metal halides, carbonyls and RuO₄), all four methods put the way from the gaseous precursor to the film too far uphill, by a mean 1.6 to 1.9 eV a molecule (47% to 57% of the mean size). Their spread doesn't show this error, and how it's shared among the steps is unknown.", "That check is of clean faces. Among spectators only two values were checked, water's binding among O on Ru and CO's barrier to burning among O on Rh (with 0.44 of a layer, against the measured 0.5), and the mean absolute error was 0.18 eV (20% of the mean size) in rev-vdW-DF2, 0.33 (37%) in r²SCAN+rVV10, 0.18 (21%) in optB88-vdW and 0.27 (30%) in RPBE. These are too few for a pass.", "A lower arrangement may exist. A fragment that is no step's reactant has seldom had such a start.", "Of 161 random states and tops on covered faces, a search twice as long from another seed found one lower by over 0.1 eV for 29 (18%), by 1.12 eV at most, and only a higher one for 25. It found one for 1 of the 2 that had none.", "In 14 random cases with no spin in the narrower cells, VASP's r²SCAN+rVV10 gave the saddles' heights over their two ends within 0.008 eV of this program's on average (1.0% of their mean size), and 0.04 eV at worst."], "outcome": "The top is a saddle that was converged on DFT's forces, with a negative curvature along its mode. DFT relaxations from its two sides gave the structures before and after it. Those could stop at 0.05 eV/Å, so either may be a shelf and no true minimum.", "top_above_the_reactants_eV": {"covered": {"rev-vdW-DF2": 0.87, "r²SCAN+rVV10": 1.0, "optB88-vdW": 0.94, "RPBE": 1.25, "range": "0.38 eV, 37% of their mean size (0.13 eV without RPBE)"}, "clean": {"rev-vdW-DF2": 0.82, "r²SCAN+rVV10": 0.99, "optB88-vdW": 0.85, "RPBE": 0.31}}, "top_above_the_free_molecule_eV": {"covered": {"rev-vdW-DF2": -1.46, "r²SCAN+rVV10": -1.24, "optB88-vdW": -1.75, "RPBE": 1.93, "range": "3.68 eV, 231% of their mean size (0.51 eV without RPBE)", "signs": "differ, but only by RPBE's"}, "clean": {"rev-vdW-DF2": -1.35, "r²SCAN+rVV10": -1.13, "optB88-vdW": -1.44, "RPBE": 1.06}}, "rise_of_the_top_from_the_clean_face_eV": {"rev-vdW-DF2": -0.11, "r²SCAN+rVV10": -0.11, "optB88-vdW": -0.31, "RPBE": 0.87, "range": "1.18 eV, 337% of their mean size (0.20 eV without RPBE)", "signs": "differ, but only by RPBE's"}, "rates": {"about": "By transition-state theory, at kT/h over the highest in free energy of the top and the two sides, with no tunnelling, diffusion or count of equivalent paths. Where two fragments meet, a constant is per site, and is to be multiplied by both coverages. The adsorbate's atoms vibrate harmonically on a rigid slab, with imaginary modes and those under 50 cm⁻¹ raised to that, which understates the entropy of what is loosely bound. They leave out the layer's own vibrations and the entropy of its arrangements. The products apart have no energy here, so no rise to them is counted.", "°C": [200, 300, 400], "forward": {"rev-vdW-DF2_zero_point_change_to_the_top_eV": -0.18, "rev-vdW-DF2_prefactor_over_the_top_at_300_°C_per_s": "8.5e+12", "log10_rate_constant_per_s": {"rev-vdW-DF2": [5.5, 6.9, 7.9], "r²SCAN+rVV10": [4.1, 5.7, 6.9], "optB88-vdW": [4.8, 6.3, 7.4], "RPBE": [1.5, 3.5, 5.0], "range": [4.0, 3.4, 2.9], "range_without_RPBE": [1.4, 1.2, 1.0]}}, "from_the_gas": {"about": "Of an ideal gas that is trapped at every collision, and then either leaves or takes this step, on 15 sites a nm². It assumes a free way to where the path begins, which may be a ready hole in the layer, so the real chance may be orders of magnitude lower.", "collisions_per_site_and_s_at_10_Pa": [4400.0, 4000.0, 3700.0], "log10_chance_per_collision_if_the_way_in_is_free": {"rev-vdW-DF2": [0.0, 0.0, 0.0], "r²SCAN+rVV10": [0.0, 0.0, -0.1], "optB88-vdW": [0.0, 0.0, 0.0], "RPBE": [-29.1, -25.5, -23.0], "range": [29.1, 25.5, 23.0], "range_without_RPBE": [0.0, 0.0, 0.1]}}}, "in_rev-vdW-DF2": {"apart": {"Co(iPr-dad)2*": "no bond to the slab; Co to a spectator's I"}, "along_the_path": {"before": {"eV_against_the_top_on_the_structures_mesh": -0.86, "parting_C41–H42_Å": 1.09, "bonded": "no bond to the slab; Co to a spectator's I"}, "top": {"eV_against_the_top_on_the_structures_mesh": 0.0, "parting_C41–H42_Å": 1.65, "bonded": "C to 1 Co; H to 1 Co; Co to a spectator's I"}, "after": {"eV_against_the_top_on_the_structures_mesh": -0.2, "parting_C41–H42_Å": 2.35, "bonded": "C to 1 Co and 1 Si; H to 1 Co and 1 Si; Co to a spectator's I"}}, "at_the_top": {"bonds_to_the_slab_Å": {"C41–Co(s)": [2.03], "H42–Co(s)": [1.53]}, "own_bonds_Å": {"C2–C6": 1.53, "C6–C8": 1.53, "Co1–N12": 1.92, "C6–N12": 1.49, "N12–C13": 1.33, "C13–C15": 1.4, "Co1–N17": 1.89, "C15–N17": 1.33, "N17–C18": 1.48, "C18–C20": 1.53, "C18–C24": 1.53, "C28–C32": 1.52, "C32–C34": 1.53, "Co1–N38": 1.88, "C32–N38": 1.48, "N38–C39": 1.31, "C39–C41": 1.49, "Co1–N43": 1.94, "C41–N43": 1.32, "N43–C44": 1.48, "C44–C46": 1.53, "C44–C50": 1.53}, "bader_charge_e": 0.29, "bader_charges_e": {"Co1": 0.99, "C2": 0.02, "C6": 0.32, "C8": 0.02, "N12": -1.06, "C13": 0.49, "C15": 0.48, "N17": -1.03, "C18": 0.33, "C20": 0.02, "C24": 0.02, "C28": 0.01, "C32": 0.33, "C34": 0.02, "N38": -1.07, "C39": 0.52, "C41": 0.33, "N43": -1.05, "C44": 0.32, "C46": 0.0, "C50": 0.01}, "work_function_eV": {"the_layer_alone": 5.19, "with_it": 3.95}, "moment_of_the_cell_μB": 0.48, "wavenumbers_cm-1": "785i 50 59 59 66 80 85 94 96 102 109 112 120 132 144 154 160 168 175 196 204 209 221 223 226 238 240 246 249 256 261 276 290 310 311 328 374 388 398 405 414 422 444 476 492 506 515 544 571 583 594 613 615 664 691 764 821 822 826 852 852 857 889 890 906 907 912 916 924 925 928 930 967 1011 1017 1062 1084 1088 1092 1104 1108 1110 1113 1139 1140 1144 1150 1154 1223 1248 1250 1263 1275 1281 1298 1305 1312 1329 1332 1340 1346 1347 1354 1360 1363 1366 1368 1372 1387 1397 1414 1422 1427 1428 1429 1430 1432 1434 1436 1444 1446 1448 1450 1454 1472 1493 1494 1787 2714 2855 2933 2936 2944 2944 2947 2950 2955 2963 2983 2990 2993 2999 3004 3005 3009 3015 3016 3018 3020 3026 3027 3032 3033 3034 3038 3043 3044 3076 3095", "to_the_nearest_spectators_Å": ["Co1–I(l) 2.63", "H47–I(l) 2.84", "H53–I(l) 3.24"], "structure_Å": "Co1 0.00 0.00 4.13; C2 -3.59 1.41 5.86; H3 -4.37 2.12 5.52; H4 -3.57 1.45 6.96; H5 -3.89 0.40 5.55; C6 -2.25 1.82 5.24; H7 -2.42 1.92 4.16; C8 -1.77 3.18 5.76; H9 -1.59 3.14 6.84; H10 -2.52 3.95 5.55; H11 -0.83 3.47 5.26; N12 -1.19 0.80 5.41; C13 -1.04 0.30 6.63; H14 -1.64 0.63 7.48; C15 -0.08 -0.72 6.75; H16 0.08 -1.29 7.67; N17 0.60 -0.98 5.63; C18 1.43 -2.20 5.60; H19 1.88 -2.23 4.60; C20 2.56 -2.14 6.64; H21 3.16 -1.23 6.53; H22 3.23 -3.01 6.50; H23 2.17 -2.18 7.67; C24 0.59 -3.47 5.77; H25 1.22 -4.36 5.63; H26 0.13 -3.52 6.77; H27 -0.21 -3.50 5.02; C28 -2.70 -3.17 3.51; H29 -2.65 -3.54 2.47; H30 -2.06 -3.80 4.13; H31 -3.74 -3.30 3.84; C32 -2.34 -1.69 3.60; H33 -2.40 -1.39 4.66; C34 -3.33 -0.84 2.80; H35 -3.05 0.22 2.77; H36 -3.34 -1.21 1.75; H37 -4.34 -0.94 3.21; N38 -0.95 -1.33 3.21; C39 -0.29 -1.88 2.23; H40 -0.69 -2.72 1.65; C41 1.08 -1.35 1.97; H42 2.08 -2.56 1.46; N43 1.44 -0.55 2.96; C44 2.79 0.03 3.07; H45 2.97 0.62 2.15; C46 3.86 -1.06 3.17; H47 4.85 -0.58 3.23; H48 3.88 -1.73 2.30; H49 3.73 -1.67 4.07; C50 2.88 0.98 4.27; H51 2.77 0.44 5.21; H52 3.87 1.47 4.25; H53 2.12 1.77 4.22; Co(s) 2.08 -1.65 0.23; I(l) -0.37 1.99 2.46; I(l) 6.13 1.80 2.39; I(l) 2.74 4.38 2.39"}}, "notes": ["Co(iPr-dad)2* is bound differently on the clean face (H to 1 Co; N to 1 Si; C to 1 Co), so the two faces' values are of unlike states.", "In RPBE the reactant lies above the free molecule at this structure, so barriers and rates from that state mean little there."], "doubts": ["The barrier to getting through the layer from the gas has no estimate here, and may be what limits this step.", "Some of these results are doubtful; see the notes after them."], "notes_on_the_results": {"doubts": ["Co(iPr-dad)2* has a moment, but r²SCAN+rVV10 would make the whole slab a magnet. So that method ran without spin, and its energy includes rev-vdW-DF2's change with spin, of -0.00 eV.", "Co(iPr-dad)2* on the clean face has a moment, but r²SCAN+rVV10 would make the whole slab a magnet. So that method ran without spin, and its energy includes rev-vdW-DF2's change with spin, of -0.00 eV.", "The top has a moment, but r²SCAN+rVV10 would make the whole slab a magnet. So that method ran without spin, and its energy includes rev-vdW-DF2's change with spin, of -0.02 eV.", "The clean face's top has a moment, but r²SCAN+rVV10 would make the whole slab a magnet. So that method ran without spin, and its energy includes rev-vdW-DF2's change with spin, of -0.02 eV."]}, "run_times": ["a search for a fragment's layers with the learned potential PET-MAD (144 atoms): 2,284 s on 16 vCPUs (AMD EPYC).", "anneals by molecular dynamics, and relaxations with a learned potential, and not DFT (134 atoms): 41 s on one shared H100.", "relaxations with a learned potential, and not DFT (134 atoms): 2 s on one shared H100.", "rev-vdW-DF2 relaxation of a slab in our DFT code, 5 runs (134 atoms): 81 to 333 s each on 16 vCPUs (AMD EPYC, Intel Xeon).", "rev-vdW-DF2 single point on a slab in our DFT code, with a search for lower electronic states, 5 runs (134 to 187 atoms): 81 to 3,172 s each on 16 vCPUs (AMD EPYC, Intel Xeon).", "a search for a fragment's poses with the learned potential PET-MAD (181 atoms): 3,180 s on 16 vCPUs (Intel Xeon).", "a search for a step's saddles with the learned potential PET-MAD, 2 runs (181 to 187 atoms): 2,018 to 2,381 s each on 16 vCPUs (Intel Xeon).", "a search for a fragment's poses among spectators with the learned potential PET-MAD (187 atoms): 895 s on 16 vCPUs (AMD EPYC).", "rev-vdW-DF2 search for a saddle and its ends in our DFT code, with the learned potential PET-MAD choosing the steps (187 atoms): 9,632 s on 16 vCPUs (Intel Xeon).", "r²SCAN+rVV10 single point on a slab in our DFT code, with a search for lower electronic states, 2 runs (134 to 187 atoms): 562 to 702 s each on 16 vCPUs (Intel Xeon).", "optB88-vdW single point on a slab in our DFT code, with a search for lower electronic states, 2 runs (134 to 187 atoms): 84 to 2,630 s each on 16 vCPUs (Intel Xeon).", "RPBE single point on a slab in our DFT code, with a search for lower electronic states, 2 runs (134 to 187 atoms): 64 to 694 s each on 16 vCPUs (AMD EPYC, Intel Xeon).", "rev-vdW-DF2 force constants of an adsorbate by finite differences in our DFT code, 9 runs (187 atoms): 1,774 to 5,288 s each on 16 vCPUs (AMD EPYC, Intel Xeon)."]}